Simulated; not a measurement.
{"formula": "HfMnGe", "space_group": "P-62m", "property": "relaxed structure and formation energy", "method": {"name": "r²SCAN", "program": "dft", "known_error": "On magnetic metals in our tests, it missed measured formation enthalpies by 0.08 eV per atom and volumes by 2% on average."}, "notes": ["A learned potential took the relaxation's first steps, and DFT finished it. No distortion of lower symmetry was looked for, except any that an order of spins or orbitals brings, so the crystal may be unstable against one.", "The values with spin–orbit coupling rest on a further run, with no atom moved and the spins started along c. All the others leave it out.", "The hull is built from a list of measured and predicted phases of these elements, in the same method. Most of those were relaxed by a learned potential and then loosely by DFT, which in a few left the potential's cell as it was.", "In our tests the cohesive energies of 22 transition metals missed by 0.4 eV per atom on average, and a compound carries its elements' errors in proportion.", "The states at the Fermi level are averaged over about 0.1 eV.", "A label such as Ge1 counts that element's sites, in the structure's order.", "The formation energy is relative to hcp Hf, antiferromagnetic δ-Mn (lower in r²SCAN than its usual form) and diamond Ge.", "r²SCAN can give a metal moments that are too large, or that the real one lacks, and can choose the wrong order.", "r²SCAN's large moments on Mn made several metals' volumes over 5% too large in our tests."], "values": {"formation_energy_eV_per_atom": -0.632, "energy_above_hull_meV_per_atom": 0, "cohesive_energy_eV_per_atom": 5.12, "band_gap_eV": 0.0, "states_at_fermi_level_per_eV_per_atom": 0.39, "unenhanced_sommerfeld_coefficient_mJ_per_K2_per_mol_of_atoms": 0.92, "density_g_per_cm3": 10.23, "volume_Å3_per_atom": 16.56, "magnetic_order": "ferromagnetic", "kind_of_order_is_decided_in_this_method": true, "net_moment_μB_per_formula_unit": 2.81, "formation_energy_with_spin_orbit_eV_per_atom": -0.632, "band_gap_with_spin_orbit_eV": 0.0, "states_at_fermi_level_with_spin_orbit_per_eV_per_atom": 0.4, "dimensions_of_bonding": 3, "is_polar": false, "nearest_neighbours_Å": {"Mn–Ge": 2.52, "Hf–Ge": 2.78}, "neighbours": {"Hf": "5 Ge at 2.78 Å, 6 Mn (2 at 2.97 and 4 at 3.07 Å) and 4 Hf at 3.53 Å", "Mn": "4 Ge (2 at 2.52 and 2 at 2.59 Å), 2 Mn at 2.90 Å and 6 Hf (2 at 2.97 and 4 at 3.07 Å)", "Ge1": "6 Mn at 2.52 Å and 3 Hf at 2.78 Å", "Ge2": "3 Mn at 2.59 Å and 6 Hf at 2.78 Å"}, "shortest_distances_of_other_pairs_Å": {"Ge–Ge": 3.77}, "lowest_mixture_of_other_formulas": [{"formula": "Hf3Mn4Ge4", "space_group": "Immm", "share_of_atoms": 0.458, "formation_energy_eV_per_atom": -0.473, "structure_is_by_analogy": true}, {"formula": "Hf5Ge4", "space_group": "Pnma", "share_of_atoms": 0.375, "formation_energy_eV_per_atom": -0.763, "structure_is_from": "the Materials Project"}, {"formula": "Mn", "share_of_atoms": 0.167}], "energy_above_that_mixture_meV_per_atom": -129}, "structure": {"cell": {"a": 6.756, "c": 3.771}, "sites": [["Hf", "3f", 0.4121, 0, 0], ["Mn", "3g", 0.7521, 0, 0.5], ["Ge", "1a", 0, 0, 0], ["Ge", "2d", "1/3", "2/3", 0.5]], "relaxed_in": "r²SCAN", "before_relaxation": {"source": "a calculated one from the Materials Project", "space_group": "P-62m", "cell": {"a": 6.744, "c": 3.769}, "sites": [["Hf", "3f", 0.4126, 0, 0], ["Mn", "3g", 0.7521, 0, 0.5], ["Ge", "1a", 0, 0, 0], ["Ge", "2d", "1/3", "2/3", 0.5]]}}, "notes_on_the_results": {"notes": ["Another structure of this formula, one built by analogy with a form of ZrMnGe, in space group Pnma, lies 9 meV per atom above the crystal.", "The relaxed crystal is itself among the listed phases, one from the Materials Project, and the Materials Project or the COD lists a sample in its space group."]}, "run_times": {"relaxation_and_ground_state": ["r²SCAN single point, 7 runs (spin-polarised): from 18 s (9 atoms, 96 k-points) to 9.3 min (18 atoms, 300 k-points) on 4 vCPUs, summing to 18 min.", "r²SCAN single point, 7 runs (spin-polarised, light settings): from 17 s (18 atoms, 6×6×6 k-mesh) to 67 s (18 atoms, 198 k-points) on 16 vCPUs, summing to 5.2 min.", "r²SCAN single point (18 atoms, 216 k-points, spin-polarised, light settings): 11 s on one H100 GPU.", "r²SCAN relaxation, 3 runs (spin-polarised): from 63 s (9 atoms, 360 k-points, 7 steps) to 4.5 min (18 atoms, 144 k-points, 6 steps) on 16 vCPUs (AMD EPYC), summing to 7.9 min.", "r²SCAN single point with band energies (9 atoms, 832 k-points, bands at 144 k-points, spin-polarised): 2.7 min on 4 vCPUs (AMD EPYC).", "r²SCAN single point with density of states (9 atoms, 200 k-points, 1,600-point k-mesh for the density of states, spin-polarised): 95 s on 4 vCPUs (Intel Xeon 6975P-C).", "r²SCAN+SOC single point with density of states (9 atoms, 200 k-points, 1,600-point k-mesh for the density of states): 1.9 min on 16 vCPUs (AMD EPYC).", "Together these used 5.5 vCPU-hours and 11 s of an H100."]}}